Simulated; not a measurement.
{"formula": "BaMgInAl2", "space_group": "Imm2", "property": "surface energy and work function", "of": {"face": "(0 1 3)", "terminations": ["Al, with In at 0.23 Å beneath it as cut", "Mg, with Al at 0.36 Å beneath it as cut"]}, "method": {"name": "r²SCAN on a slab", "program": "dft", "known_error": "In our r²SCAN tests, work functions were 0.2 eV too low on average and up to 0.7 (37 faces of 16 crystals), and five elements' mean surface energies within 21% of measurement; compounds' are untested."}, "notes": ["The surface stress is rough: in our test on one face of a metal, it went from 0.8 to 1.9 N/m with the mesh and the thickness.", "The cut breaks 11.6 Ba–Al (3.59 to 3.89 Å), 6.9 Ba–Mg (3.75 to 3.90 Å), 6.9 Mg–Al (2.82 to 3.31 Å), 4.6 Ba–In (3.60 Å) and 4.6 In–Al (2.80 to 2.92 Å) bonds per nm², for the two new faces together.", "The slab's two sides differ, so its energy and stress are their means, and any pair of numbers is in the order of the terminations.", "The slab is bare and stoichiometric. A learned potential (PET-OMat) chose its cut and starting positions, from which r²SCAN relaxed it, with its middle held. A reconstruction may have been missed, and no other thickness was tried."], "structure": {"cell": {"a": 4.651, "b": 4.721, "c": 12.073}, "sites": [["Ba", "2a", 0, 0, 0], ["Mg", "2b", 0, 0.5, 0.2568], ["In", "2a", 0, 0, 0.6161], ["Al", "2a", 0, 0, 0.3845], ["Al", "2b", 0, 0.5, 0.7579]], "relaxed_in": "r²SCAN", "starting_structure": "a calculated one from the Alexandria database", "slab": {"atoms": 25, "thickness_A": 15.3, "surface_cell": {"a": 4.65, "b": 9.59, "gamma": 76.0}}}, "values": {"mean_surface_energy_J_per_m2": 0.77, "work_function_eV": [3.75, 3.38], "mean_tensile_surface_stress_averaged_over_directions_N_per_m": 0.5, "outer_atoms_move_out_from_slab_middle_A": [{"Al": -0.41}, {"Mg": -0.12}]}, "ground_state": {"method": "r²SCAN", "program": "dft", "energy_above_hull_meV_per_atom": 31, "magnetic_order": "none"}, "notes_on_the_results": {"notes": ["Another cut of this face gives 0.79 J/m², as the mean of its two sides."]}, "run_times": {"this_property": ["The learned potential PET-OMat, first guess at the structure, which DFT may not use (5 atoms): 9 s on 4 vCPUs (AMD EPYC).", "The learned potential PET-OMat, screening and relaxations of candidate slabs, 3 runs (at most 112 atoms): from 42 s (1 face) to 2.1 min (12 faces) on 16 vCPUs, summing to 3.7 min.", "r²SCAN relaxation in a fixed cell, 6 runs (cell with vacuum): from 24 s (30 atoms, 32 k-points, 4 steps) to 2.6 min (50 atoms, 16 k-points, 6 steps) on 16 vCPUs, summing to 7.8 min.", "r²SCAN single point, 10 runs: from 30 s (15 atoms, 144 k-points, cell with vacuum) to 3.6 min (50 atoms, 36 k-points, cell with vacuum) on 16 vCPUs (Intel Xeon), summing to 13 min.", "r²SCAN single point, 2 runs (5 atoms, 1,584 k-points): 87 s each on 4 vCPUs (Intel Xeon).", "Together these used 6.6 vCPU-hours.", "These runs were for 6 cuts of its faces together."]}}